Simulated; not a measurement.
{"formula": "YNbN2", "space_group": "P6_3/mmc", "property": "dielectric response", "method": {"name": "r²SCAN perturbation theory, at 0 K", "program": "dft", "known_error": "In our tests against measurements, in r²SCAN, electronic permittivities were typically 5% off (81 crystals)."}, "caution": "Some of these results are doubtful; see the notes after them.", "structure": {"cell": {"a": 3.188, "c": 11.062}, "sites": [["Y", "2a", 0, 0, 0], ["Nb", "2c", "1/3", "2/3", 0.25], ["N", "4f", "1/3", "2/3", 0.632]], "relaxed_in": "r²SCAN", "starting_structure": "a calculated one, made by putting other elements into a structure from the Materials Project or the Crystallography Open Database and relaxing it with the learned potential PET-OMat"}, "values": {"static_permittivity": null, "electronic_permittivity": null, "ionic_permittivity": null, "refractive_index": null, "principal_refractive_indices": null, "birefringence": null, "reflectance_below_the_gap": null, "electronic_polarisability_Å3_per_formula_unit": null, "static_permittivity_tensor": null, "electronic_permittivity_tensor": null, "born_charges_e": null, "infrared_active_frequencies_cm-1": null, "permittivity_that_each_adds": null, "other_optical_frequencies_cm-1": null, "highest_polar_longitudinal_frequency_cm-1": null}, "ground_state": {"method": "r²SCAN", "program": "dft", "energy_above_hull_meV_per_atom": 0, "magnetic_order": "none"}, "notes_on_the_results": {"notes": ["The k-mesh may be coarse for the vibrations. It wasn't refined further, since a small error in their forces would change the static permittivity by under 4%.", "The numbers that follow are only as calculated, and are too unsure to count as results. In r²SCAN the gap is only 0.07 eV, under our limit of 0.1 eV, below which the response to a field may not be converged.", "Electronic permittivity ε∞, with the ions held: 21.47 in the plane of a and b and 15.19 along c, with a mean of 19.37. Well below the gap and above the vibrations, the mean gives a refractive index of 4.401, and the birefringence is 0.736, with the lower index for a field along c. The least direct gap is only 0.43 eV in r²SCAN, whose gaps are usually too narrow, so the electronic permittivity and the figures that grow with it may be too large. In our tests r²SCAN's ε∞ was 7% above measurement in GaAs, but 29% in Cu₂O, whose band edge has d states.", "Born charges in e, as means over directions: Y +5.03 (principal values +4.08, +4.08 and +6.92), Nb −0.57 (principal values −2.03, +0.15 and +0.15), N −2.23.", "Static permittivity, with the ions free and the cell held: 28.9 in the plane of a and b and 27.5 along c, with a mean of 28.4. Of the 9.05 that the ions add to the mean permittivity, 3.30 comes from the vibration at 264 cm⁻¹ (kinetic energy 56% Y and 42% Nb), 3.11 from that at 165 cm⁻¹ (53% Y and 46% Nb) and 1.83 from that at 508 cm⁻¹ (86% N). The polar vibrations' mean frequency, weighted by what each adds and taken over inverse squares, is 230 cm⁻¹.", "Optical vibrations at Γ, without the longitudinal shift, in cm⁻¹: 115 (×2), 133 (×2), 165* (×2), 225, 243, 264*, 481 (×2), 504 (×2), 508* (×2), 531 (×2), 558*, 597, 660, 674. Those marked * are infrared-active. The lowest optical vibration's kinetic energy is 94% Y, and the highest one's 94% N. With the field that a long polar wave brings, the polar vibrations reach 609 cm⁻¹ at most, so the highest frequency is still the 674 of one that isn't polar.", "The remaining notes are on the crystal's structure and ground state.", "In r²SCAN, a gap as narrow as this crystal's is often half the real one, or less."]}, "run_times": {"this_property": ["r²SCAN DFPT Γ-point phonons, permittivity and Born charges with their ground state (8 atoms, 576 k-points, further k-points of its own for the field's response): 21 s on 16 vCPUs (AMD EPYC)."]}}